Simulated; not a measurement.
{"formula": "BaAg2GeF8", "space_group": "P2/m", "property": "band gap under pressure", "method": {"name": "r²SCAN, from cells of slightly less and more volume with the shape and atoms relaxed, at 0 K", "program": "dft", "known_error": "In our tests of r²SCAN on nine mostly stiff crystals without moments, the gap's dE/d ln V was on average 1.0 eV from the measured one and its dE/dP 7 meV per GPa, though a soft crystal's error per GPa can be many times that."}, "notes": ["The remaining notes are on the crystal's structure and ground state.", "r²SCAN puts Cu's and Ag's filled d levels too high, so such a compound's gap is typically 1 to 2 eV too narrow, and can close."], "values": {"gap_slope_with_pressure_meV_per_GPa": 34.5, "gap_slope_with_log_volume_eV": -1.11, "least_direct_gap_slope_with_log_volume_eV": -1.11, "hydrostatic_bulk_modulus_GPa": 32.3}, "structure": {"cell": {"a": 4.515, "b": 7.546, "c": 5.459, "beta": 98.75}, "sites": [["Ag", "2i", 0, 0.2561, 0], ["Ba", "1g", 0.5, 0, 0.5], ["Ge", "1h", 0.5, 0.5, 0.5], ["F", "2m", 0.0435, 0, 0.7584], ["F", "2n", 0.1518, 0.5, 0.2909], ["F", "4o", 0.375, 0.3253, 0.6883]], "relaxed_in": "r²SCAN", "starting_structure": "a calculated one from the Alexandria database"}, "ground_state": {"method": "r²SCAN", "program": "dft", "energy_above_hull_meV_per_atom": 87, "band_gap_eV": 2.34, "magnetic_order": "none"}, "notes_on_the_results": {"notes": ["With 2% less and more volume (steps of 0.02 in ln V), and the shape and atoms relaxed, the pressure changes by +0.67 and −0.62 GPa, which is a bulk modulus of 32.3 GPa. Each 1% of volume changes a by 0.28%, b by 0.00% and c by 0.52%, and the angles too.", "The r²SCAN gap changes by +26 meV when squeezed and by −18 meV when stretched, so dE/d ln V is −1.11 eV and dE/dP is 34.5 meV per GPa.", "The gap stays direct, so the least direct gap has nearly the same slope."]}, "run_times": {"this_property": ["r²SCAN relaxation in a fixed cell, 7 runs (12 atoms, 224 k-points): from 11 s (2 steps) to 19 s (5 steps) on 16 vCPUs (AMD EPYC), summing to 1.9 min.", "r²SCAN single point with band energies, 3 runs (12 atoms, 48 k-points): from 16 s (bands at 74 k-points) to 19 s (bands at 75 k-points) on 4 vCPUs (AMD EPYC), summing to 52 s.", "Together these used 33 vCPU-minutes."]}}